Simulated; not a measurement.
{"formula": "C16H14CuIN2S3", "space_group": "P-1", "property": "band gap under pressure", "method": {"name": "r²SCAN+rVV10, from cells of slightly less and more volume with the shape and atoms relaxed, at 0 K", "program": "dft", "known_error": "In our tests of r²SCAN on nine mostly stiff crystals without moments, the gap's dE/d ln V was on average 1.0 eV from the measured one and its dE/dP 7 meV per GPa, though a soft crystal's error per GPa can be many times that."}, "notes": ["Its molecules, chains or layers are only weakly bound to one another, so the modulus, and any slope per GPa, is rough.", "The slopes leave out spin–orbit coupling, which can change them.", "The remaining notes are on the crystal's structure and ground state.", "r²SCAN binds monovalent Cu in halides too weakly against divalent Cu and the metal, by 0.3 to 0.5 eV for each Cu atom in our tests against measurement. So it makes the real CuCl, CuBr and CuI unstable, and halides with less Cu too stable.", "r²SCAN+rVV10 puts Cu's and Ag's filled d levels too high, so such a compound's gap is typically 0.6 to 1.1 eV too narrow, and can close."], "caution": "Some of these results are doubtful; see the notes after them.", "values": {"gap_slope_with_pressure_meV_per_GPa": -39.8, "gap_slope_with_log_volume_eV": 0.39, "least_direct_gap_slope_with_log_volume_eV": 0.3, "hydrostatic_bulk_modulus_GPa": 9.8}, "structure": {"cell": {"a": 8.14, "b": 10.329, "c": 11.171, "alpha": 74.34, "beta": 73.54, "gamma": 80.7}, "sites": [["N", "2i", 0.1749, 0.2622, 0.142], ["N", "2i", 0.2238, 0.5531, 0.7588], ["H", "2i", -0.0113, 0.1347, 0.1721], ["H", "2i", 0.0637, 0.3458, 0.6554], ["H", "2i", 0.1681, 0.1654, 0.8462], ["H", "2i", 0.1716, 0.6912, 0.5993], ["H", "2i", 0.178, 0.9241, 0.2019], ["H", "2i", 0.2038, 0.1995, 0.389], ["H", "2i", 0.2233, 0.9912, 0.8933], ["H", "2i", 0.2817, 0.344, 0.6453], ["H", "2i", 0.3033, 0.847, 0.7118], ["H", "2i", 0.3045, 0.4079, 0.9031], ["H", "2i", 0.3835, 0.3682, 0.1121], ["H", "2i", 0.3866, 0.5945, 0.2076], ["H", "2i", 0.4069, 0.8285, 0.8727], ["H", "2i", 0.4726, 0.7042, 0.4749], ["Cu", "2i", 0.005, 0.421, 0.1198], ["C", "2i", 0.123, 0.138, 0.1658], ["C", "2i", 0.1928, 0.3227, 0.5972], ["C", "2i", 0.222, 0.1787, 0.5861], ["C", "2i", 0.2227, 0.1373, 0.4794], ["C", "2i", 0.23, 0.0203, 0.1815], ["C", "2i", 0.2522, 0.0676, 0.6889], ["C", "2i", 0.2575, 0.0816, 0.8172], ["C", "2i", 0.2772, 0.9466, 0.6545], ["C", "2i", 0.2736, 0.6304, 0.6397], ["C", "2i", 0.3424, 0.268, 0.1318], ["C", "2i", 0.348, 0.4727, 0.8084], ["C", "2i", 0.405, 0.0272, 0.1689], ["C", "2i", 0.4277, 0.4421, 0.3755], ["C", "2i", 0.4439, 0.6371, 0.5697], ["C", "2i", 0.46, 0.1555, 0.1432], ["C", "2i", 0.4799, 0.5285, 0.2539], ["S", "2i", 0.2073, 0.4465, 0.4464], ["S", "2i", 0.2621, 0.9664, 0.5014], ["S", "2i", 0.4653, 0.1249, 0.8197], ["I", "2i", 0.1339, 0.6532, 0.0545]], "relaxed_in": "r²SCAN+rVV10", "starting_structure": "a measured one from the Crystallography Open Database"}, "ground_state": {"method": "r²SCAN+rVV10", "program": "dft", "energy_above_hull_meV_per_atom": 220, "band_gap_eV": 1.88, "band_gap_with_spin_orbit_eV": 1.86, "magnetic_order": "none"}, "notes_on_the_results": {"notes": ["With 2% less and more volume (steps of 0.02 in ln V), and the shape and atoms relaxed, the pressure changes by +0.21 and −0.18 GPa, which is a bulk modulus of 9.8 GPa. Each 1% of volume changes a by 0.59%, b by 0.31% and c by 0.50%, and the angles too.", "The r²SCAN+rVV10 gap changes by −9 meV when squeezed and by +7 meV when stretched, so dE/d ln V is 0.39 eV and dE/dP is −39.8 meV per GPa.", "The least direct gap changes by −7 meV when squeezed and by +5 meV when stretched, so its dE/d ln V is 0.30 eV and its dE/dP is −30.6 meV per GPa.", "A slope of under 1 eV in the volume is within the method's error, so even its sign is unsure.", "The remaining notes are on the crystal's structure and ground state.", "Its volume ends 6% smaller than in the measured structure from which it began. The calculation leaves out thermal and zero-point expansion."]}, "run_times": {"this_property": ["r²SCAN+rVV10 relaxation in a fixed cell, 11 runs (74 atoms, 60 k-points): from 27 s (1 step) to 6.0 min (11 steps) on 16 vCPUs, summing to 34 min.", "r²SCAN+rVV10 single point with band energies, 3 runs (74 atoms, 12 k-points, bands at 31 k-points): 18 to 27 s each on 16 vCPUs, summing to 64 s.", "Together these used 9.4 vCPU-hours."]}}